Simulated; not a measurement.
{"formula": "Ba2SiO4", "space_group": "Pnma", "property": "point defect", "of": {"defect": "K on Ba's site", "site": ["Ba", "4c", 0.3389, 0.25, 0.9155]}, "method": {"name": "HSE06 supercell at one k-point, with the atoms relaxed from where r²SCAN left them after a search in PBEsol, and corrected for its size, with r²SCAN's changes of energy in a larger supercell of 112 atoms", "program": "VASP 6.6.1, with our DFT code for the band gap and the permittivities, and pydefect 0.10.1 for the correction", "known_error": "Only two deep acceptors' levels were checked, which were 0.06 and 0.13 eV deeper than measured; it binds localised holes less deeply than our study in r²SCAN, by up to 2 eV in the widest gaps; those tests had no larger supercell and no relaxation in the hybrid."}, "notes": ["This K has no valence electron left to give once the defect's charge is −1, so at +1 the further holes are on the host's atoms. Only the nearest neighbours are listed, so longer bonds may be left out. An element's sites are numbered in the order in which the structure lists them.", "The remaining notes are on the crystal's structure and ground state.", "The gap in r²SCAN is typically 20 to 30% too narrow, by our tests."], "caution": "Some of these results are doubtful; see the notes after them.", "structure": {"cell": {"a": 7.521, "b": 5.802, "c": 10.257}, "sites": [["Ba", "4c", 0.0086, 0.25, 0.1943], ["Ba", "4c", 0.3389, 0.25, 0.9155], ["Si", "4c", 0.272, 0.25, 0.5794], ["O", "4c", 0.1941, 0.25, 0.4291], ["O", "4c", 0.4885, 0.25, 0.584], ["O", "8d", 0.1929, 0.0189, 0.6498]], "relaxed_in": "r²SCAN", "starting_structure": "a calculated one from the Materials Project"}, "values": {"host_band_gap_eV": 6.42, "stable_charges": null, "transition_levels": [{"charges": "+1/0", "above_valence_band_eV": null, "below_conduction_band_eV": null}, {"charges": "0/-1", "above_valence_band_eV": null, "below_conduction_band_eV": null}]}, "ground_state": {"method": "r²SCAN", "program": "our DFT code", "energy_above_hull_meV_per_atom": 0, "magnetic_order": "none"}, "notes_on_the_results": {"notes": ["Charges from +1 to −1 were calculated, in a supercell of 56 atoms whose images lie 9.5 Å apart. There, at one mean-value k-point, away from Γ, VASP relaxed 43 defect structures with PBEsol, and then, with r²SCAN, the best at each charge that the defect held. A relaxation stops, often at its first step in the second functional, once it is predicted to gain under 4 meV more in the first or 8 meV in the second, and that gain is counted. One that runs out of steps may have up to 50 meV left. The size correction (after Kumagai and Oba) uses a static permittivity of 12.5 to 18.2 by axis. Each of two sites of Ba had its own search through the charges. The numbers here are for the site Ba2, on which the defect costs least in r²SCAN, to within 0.05 eV, at a charge of 0.", "VASP then relaxed the perfect cell and four of the defect's structures in HSE06, on the same lattice. The perfect cell's atoms moved by up to 0.02 Å, which gained 0.01 eV, and the defect's structures were given the same moves beforehand. The valence-band top is the perfect cell's highest level, moved by r²SCAN's step from its k-point to the true top, and the gap of 6.4 eV is HSE06's by our DFT code.", "With r²SCAN, VASP also relaxed the states that are stable or nearly so in a larger supercell, of 112 atoms whose images lie 12.7 Å apart, and corrected them likewise. That changed their energies by +0.03 eV at 0 and +0.03 eV at −1. HSE06 wasn't run in that cell, and its energies at those charges are given the same changes.", "As the Fermi level rises through the gap, the defect's charge seems to go from +1 to 0, then −1. (+1/0) isn't settled: at a charge of 0, the study in r²SCAN, with self-interaction taken out, traps its hole, and the hybrid binds it less than that study does, and by under 0.6 eV if at all, starting from a structure from that study. The charge of +1 may not be stable at all, since the state at a charge of 0 may lie lower. (0/−1) isn't settled: at a charge of 0, the study in r²SCAN, with self-interaction taken out, traps its hole, and the hybrid binds it less than that study does, and by under 0.6 eV if at all, starting from a structure from that study. Whatever that state's energy, the charges +1 and −1 cross 0.43 eV above the valence-band top and 5.99 eV below the conduction-band bottom, so the acceptor level is at least that deep.", "Counting from the valence-band top, the study from r²SCAN's energies, in the same gap, has (0/−1) at 1.12 eV. That study's energy at a charge of 0 isn't plain r²SCAN's, whose self-interaction tends to spread a carrier. The trapped hole's energy is taken from its orbital, as calculated in the same structure without that carrier.", "At a charge of −1, it has 8 O at 2.72 to 3.15 Å and 1 Si at 3.28 Å, where Ba had 8 O at 2.63 to 3.12 Å and 1 Si at 3.27 Å. At a charge of +1, it has 7 O at 2.55 to 3.08 Å and 1 Si at 3.08 Å, where Ba had 8 O at 2.63 to 3.12 Å and 1 Si at 3.27 Å (of which 1 O is now 3.33 Å away), and lies 0.4 Å off the site, and 2 O atoms have moved 2.2 Å off their sites, and two O have formed a bond of 1.46 Å.", "The defect's own relaxation in HSE06 gained 0.05 eV at +1 and 0.01 eV at −1. With self-interaction taken out, the study in r²SCAN traps a hole 1.12 eV from the valence-band top, at a charge of 0. Methods can differ by half an eV or more on such a carrier, even on one structure.", "At a charge of −1 at least one starting structure didn't settle, or rearranged the whole cell, and is left out.", "The levels on the other site are only for information, and are from r²SCAN's energies in the first supercell, counted from HSE06's valence-band top. On Ba1 it costs 0.36 eV more in mid-gap, and has (0/−1) at 1.07 eV.", "These further numbers aren't settled. A state at a charge of 0 isn't counted, since in the hybrid even the atoms far from the defect moved a long way. If it is counted, then by HSE06's own states, at +1, 0 and −1, (+1/0) lies 0.36 eV above the valence-band top, and (0/−1) lies 0.51 eV above the valence-band top.", "No starting structure put a second hole into the first one's distortion, so a state with two may lie lower than any here, which would deepen its level or add one.", "HSE06 often makes so wide a gap too narrow, by a few tenths of an eV or, in the widest, by over 2 eV, so levels may lie further from one edge or both than is given, and one just inside the true gap may be missed."]}, "run_times": {"this_property": ["Our DFT code, r²SCAN single point (28 atoms, 24 k-points): 45 s on 4 vCPUs (AMD EPYC 7571).", "Our DFT code, HSE06 single point with band energies (28 atoms, 18 k-points, bands at 7 k-points): 2.0 min on 16 vCPUs (AMD EPYC 9R45).", "Our DFT code, r²SCAN single point with band energies (28 atoms, 54 k-points, bands at 4 k-points): 20 s on 4 vCPUs (Intel Xeon 6975P-C).", "Our DFT code, r²SCAN DFPT Γ-point phonons, permittivity and Born charges with their ground state (28 atoms, 24 k-points, further k-points of its own for the field's response): 4.1 min on 4 vCPUs (Intel Xeon 6975P-C).", "pydefect, finite-size charge corrections, 63 runs: 2 to 4 s each on 4 vCPUs, summing to 2.8 min.", "Its runs, timed or not, include those on the perfect crystal, and the semilocal search for the defect's structures."]}}